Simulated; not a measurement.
{"material": "amorphous SiO₂/largely crystalline HfO₂ with an oxide layer of Ba", "family": "dipole layers between amorphous silica and largely crystalline hafnia", "design": {"dopant": "Ba", "codopant": null, "share": 50}, "added_cations_1e14_per_cm2": {"Ba": 7.26}, "method": "Learned potentials made this structure. NEP89 quenched the two films, and PET-MAD relaxed them, and then, with every mass set to 25 u, melted the middle of the stack at 5000 K, held it at 3200 K for 4.5 ps, cooled it to 1400 K in 9 ps and then to 100 K, and relaxed it. r²SCAN at 500 eV (PAW, Γ point, dipole correction) then relaxed it for up to 12 steps, towards 0.12 eV/Å. Atoms tagged 0 stayed where the potentials put them, and those tagged 2 moved as one body. The undoped stacks' and crystalline oxides' values were calculated beforehand in the DFT code, with the same PAW files. A threshold shift is the vacuum step of a blank, which is the same stack with a layer of HfO₂, less this stack's.", "check_against_measurements": "This method missed its check: for six elements, differences between mean shifts were 0.32 V off, where 0.25 was allowed and predicting no change gives 0.44. That supports a large change's direction, and not its size. The other quantities are unchecked. No measured shift was compared for Ba.", "limits": "There is no silicon channel, gate metal or fixed charge, and the layer was put at the interface by hand. The potentials have no explicit long-range electrostatics. PET-MAD's energies favour large dipoles more than r²SCAN's do, so it probably exaggerates differences between layers. The slab's free faces can set its gap. The melt's height is fixed by an assumed volume for each oxide, which the added thickness mostly repeats.", "note": "This is one small glass. Its step scatters from glass to glass by 0.6 to 1.2 V, depending on the layer, so only the mean of many is a prediction. A state's shares are as the DFT code divides it among the atoms, and another division would give other shares.", "zero_of_the_shifts": "The blank only adds HfO₂ to HfO₂, which should shift nothing, yet its vacuum step lies 0.26 ± 0.05 V from that of the stack with no layer, for an unknown cause. So the zero of these shifts is unsure by about that much, and those from the blank were mostly more negative than the measured ones.", "threshold_shift_of_all_cells_V": {"mean": -1.329, "standard_error": 0.079, "cells": 126, "mean_from_the_stack_with_no_layer": -1.066}, "r2SCAN": {"vacuum_step_hafnia_less_silica_eV": 0.338, "slab_gap_eV": 3.843, "highest_filled_state_shares": {"O": 0.93, "Si": 0.01, "Hf": 0.04, "Ba": 0.01}, "lowest_empty_state_shares": {"O": 0.66, "Si": 0.13, "Hf": 0.09, "Ba": 0.12}, "threshold_shift_V": -1.961, "largest_force_left_eV_per_angstrom": 0.119, "dopants": {"Ba": {"effective_coordination_number": 5.47, "oxygen_bond_angstrom": 2.699, "share_of_its_oxygens_on_Si": 0.39, "share_of_its_oxygens_on_Hf": 0.68}}, "Si_O_Si_bridges": 42, "oxygens_on_one_Si": 12, "O_O_bonds": 0}, "structure_from_the_learned_potentials": {"cell_angstrom": [10.5, 10.5, 30.0], "elements": "O Si O Si O O O Si Si Si Si O O O O O O O Si O O O O O O O O Si Si O O O Si Si Si Si O O O O O Si O Si Si O O Si O O O Si Si Si O O Si O O O O O O O O O O Si Si O O Si O O O O Hf O Hf O Hf O O O O O O O Hf O O O O Hf O Hf Hf Hf Hf Hf O O O O O O O O Hf Hf O O O O O O O O Hf Hf O O Hf O Hf O O Hf O Hf O Hf O O Hf O Hf O Hf Hf O Hf O O O Ba Ba Ba O Ba O O Ba O O O Ba Ba O Ba", "tags": "1110001101110111100011001101110100101100111100011110000000010000010000011221121111111212211212212211222212111121112221121222222221121121221211221111111111111111", "positions_angstrom": [[8.097, 5.344, 12.269], [2.89, 1.487, 16.825], [6.053, 2.494, 9.828], [8.991, 2.382, 6.534], [5.299, 9.043, 7.433], [9.316, 6.219, 5.448], [4.958, 3.665, 15.533], [9.506, 1.63, 11.454], [4.609, 7.704, 8.016], [0.442, 7.7, 13.427], [5.066, 2.154, 11.151], [1.843, 10.396, 10.525], [9.418, 9.768, 7.796], [0.304, 2.344, 10.782], [6.898, 5.58, 9.724], [1.776, 6.837, 13.855], [4.25, 5.228, 9.766], [3.86, 3.095, 8.322], [1.38, 1.75, 6.893], [6.755, 5.609, 5.441], [2.175, 3.103, 12.574], [5.005, 7.636, 9.609], [10.026, 8.776, 5.447], [5.055, 3.831, 6.182], [0.268, 4.638, 12.035], [8.995, 2.222, 12.794], [8.08, 2.36, 7.888], [5.476, 6.149, 10.215], [6.887, 6.3, 12.917], [7.279, 7.806, 13.231], [10.437, 7.407, 7.646], [5.524, 0.816, 11.938], [5.292, 5.45, 6.114], [2.692, 6.386, 6.465], [2.697, 0.942, 9.605], [8.342, 5.941, 9.074], [5.606, 6.377, 11.807], [9.539, 5.6, 10.055], [0.071, 2.704, 6.807], [8.96, 0.892, 5.83], [1.978, 4.172, 9.982], [1.272, 3.545, 11.346], [1.13, 8.932, 12.52], [0.584, 9.598, 11.138], [9.948, 10.167, 6.298], [8.339, 5.241, 7.633], [8.464, 3.611, 5.615], [7.293, 1.723, 9.148], [9.9, 0.04, 11.675], [10.089, 8.014, 14.766], [5.126, 3.402, 12.126], [4.161, 2.634, 6.8], [5.199, 0.071, 7.948], [8.218, 5.172, 6.014], [0.951, 0.298, 6.295], [2.693, 2.35, 6.128], [10.4, 7.28, 6.015], [2.547, 5.174, 7.558], [3.906, 0.121, 8.927], [10.414, 8.64, 10.01], [8.208, 7.57, 8.915], [5.4, 6.366, 7.481], [3.919, 6.022, 5.431], [6.625, 0.3, 8.656], [1.715, 1.569, 8.457], [3.492, 1.894, 10.633], [4.995, 1.237, 6.822], [9.597, 8.398, 8.646], [3.162, 4.442, 8.886], [3.12, 7.67, 7.359], [1.366, 6.71, 5.614], [9.579, 5.626, 11.692], [2.548, 8.566, 20.019], [1.898, 9.855, 24.565], [1.899, 6.357, 24.569], [5.598, 2.831, 20.857], [9.869, 4.693, 20.363], [1.896, 2.854, 24.565], [5.424, 2.824, 17.143], [0.351, 6.449, 20.864], [1.593, 10.285, 19.448], [5.564, 9.652, 20.924], [0.368, 2.95, 20.972], [5.757, 6.29, 20.873], [1.61, 6.758, 17.078], [4.303, 4.607, 22.556], [8.258, 5.732, 19.747], [9.552, 4.613, 22.554], [3.049, 8.106, 24.141], [4.293, 8.085, 15.862], [0.324, 1.326, 18.871], [9.556, 8.105, 22.556], [9.496, 0.412, 16.441], [3.045, 1.105, 24.138], [6.824, 1.108, 22.752], [1.464, 6.876, 19.104], [0.463, 9.855, 23.036], [5.714, 6.357, 23.04], [2.415, 7.648, 15.595], [5.021, 0.94, 20.294], [9.549, 1.112, 22.553], [1.578, 4.607, 22.751], [9.589, 9.859, 24.504], [9.587, 2.859, 24.505], [5.112, 8.394, 18.54], [9.591, 6.357, 24.511], [8.134, 0.348, 19.383], [8.373, 3.177, 20.154], [7.704, 0.256, 17.396], [6.698, 4.536, 20.145], [6.828, 4.608, 22.75], [6.411, 9.799, 16.229], [3.438, 2.646, 17.832], [3.111, 0.943, 20.156], [4.299, 1.106, 22.555], [7.15, 6.356, 24.568], [4.34, 9.858, 24.513], [8.5, 8.662, 17.388], [4.662, 9.718, 17.081], [8.295, 1.107, 24.137], [0.608, 4.888, 18.83], [4.34, 6.354, 24.509], [8.299, 8.106, 24.139], [1.583, 8.106, 22.749], [3.045, 4.604, 24.139], [7.147, 2.859, 24.566], [6.83, 8.105, 22.751], [5.71, 2.858, 23.039], [7.149, 9.855, 24.566], [9.528, 1.38, 20.389], [1.716, 1.941, 15.856], [5.711, 9.856, 23.04], [2.72, 0.063, 17.67], [0.156, 10.128, 20.898], [0.46, 2.857, 23.036], [5.914, 4.315, 18.395], [8.297, 4.607, 24.139], [1.574, 1.106, 22.749], [10.254, 9.118, 16.546], [0.462, 6.358, 23.04], [3.25, 6.206, 19.609], [4.402, 7.78, 20.276], [4.305, 8.112, 22.558], [4.337, 2.856, 24.508], [10.004, 7.06, 12.279], [6.807, 7.151, 16.122], [2.856, 3.719, 20.199], [7.041, 9.446, 11.387], [6.359, 5.497, 14.181], [8.444, 8.3, 20.182], [1.649, 9.384, 15.544], [5.569, 0.794, 18.345], [2.645, 0.857, 13.607], [8.364, 1.375, 10.29], [7.33, 2.145, 16.7], [4.212, 1.004, 15.941], [3.768, 4.852, 13.6], [6.901, 2.812, 13.916], [0.535, 8.747, 18.414], [10.217, 2.925, 16.929]]}, "structure_after_r2SCAN": {"cell_angstrom": [10.5, 10.5, 30.0], "elements": "O Si O Si O O O Si Si Si Si O O O O O O O Si O O O O O O O O Si Si O O O Si Si Si Si O O O O O Si O Si Si O O Si O O O Si Si Si O O Si O O O O O O O O O O Si Si O O Si O O O O Hf O Hf O Hf O O O O O O O Hf O O O O Hf O Hf Hf Hf Hf Hf O O O O O O O O Hf Hf O O O O O O O O Hf Hf O O Hf O Hf O O Hf O Hf O Hf O O Hf O Hf O Hf Hf O Hf O O O Ba Ba Ba O Ba O O Ba O O O Ba Ba O Ba", "tags": "1110001101110111100011001101110100101100111100011110000000010000010000011221121111111212211212212211222212111121112221121222222221121121221211221111111111111111", "positions_angstrom": [[8.121, 5.391, 12.202], [3.322, 1.831, 16.656], [6.062, 2.505, 9.826], [8.991, 2.382, 6.534], [5.299, 9.043, 7.433], [9.316, 6.219, 5.448], [5.3, 3.88, 15.618], [9.533, 1.642, 11.435], [4.609, 7.704, 8.016], [0.547, 7.743, 13.455], [5.078, 2.164, 11.154], [1.853, 10.393, 10.496], [9.418, 9.768, 7.796], [0.345, 2.334, 10.769], [6.894, 5.58, 9.706], [1.909, 6.924, 13.872], [4.26, 5.218, 9.757], [3.86, 3.095, 8.322], [1.38, 1.75, 6.893], [6.755, 5.609, 5.441], [2.214, 3.149, 12.56], [4.99, 7.629, 9.604], [10.026, 8.776, 5.447], [5.055, 3.831, 6.182], [0.266, 4.619, 12.02], [9.005, 2.281, 12.745], [8.08, 2.36, 7.888], [5.475, 6.146, 10.216], [6.925, 6.326, 12.878], [7.359, 7.839, 13.138], [10.437, 7.407, 7.646], [5.52, 0.796, 11.892], [5.292, 5.45, 6.114], [2.692, 6.386, 6.465], [2.703, 0.953, 9.606], [8.342, 5.941, 9.074], [5.625, 6.399, 11.795], [9.568, 5.646, 10.039], [0.071, 2.704, 6.807], [8.96, 0.892, 5.83], [1.969, 4.178, 9.96], [1.294, 3.553, 11.341], [1.183, 8.944, 12.484], [0.597, 9.611, 11.132], [9.948, 10.167, 6.298], [8.339, 5.241, 7.633], [8.464, 3.611, 5.615], [7.298, 1.723, 9.153], [9.914, 0.053, 11.668], [10.194, 8.121, 14.777], [5.13, 3.382, 12.164], [4.161, 2.634, 6.8], [5.199, 0.071, 7.948], [8.218, 5.172, 6.014], [0.951, 0.298, 6.295], [2.693, 2.35, 6.128], [10.4, 7.28, 6.015], [2.547, 5.174, 7.558], [3.906, 0.121, 8.927], [10.409, 8.649, 10.007], [8.208, 7.57, 8.915], [5.4, 6.366, 7.481], [3.919, 6.022, 5.431], [6.625, 0.3, 8.656], [1.715, 1.569, 8.457], [3.503, 1.912, 10.622], [4.995, 1.237, 6.822], [9.597, 8.398, 8.646], [3.162, 4.442, 8.886], [3.12, 7.67, 7.359], [1.366, 6.71, 5.614], [9.621, 5.654, 11.687], [2.971, 8.917, 19.853], [2.336, 10.211, 24.438], [2.337, 6.713, 24.443], [6.023, 3.175, 20.707], [10.306, 5.042, 20.241], [2.334, 3.211, 24.439], [5.884, 3.198, 17.241], [0.799, 6.785, 20.748], [1.996, 10.624, 19.281], [5.987, 9.991, 20.784], [0.805, 3.294, 20.838], [6.215, 6.686, 20.755], [2.19, 7.071, 16.996], [4.741, 4.964, 22.429], [8.699, 6.087, 19.643], [9.99, 4.969, 22.428], [3.486, 8.462, 24.014], [4.624, 8.522, 15.608], [0.716, 1.663, 18.718], [9.994, 8.461, 22.43], [9.855, 0.684, 16.33], [3.483, 1.462, 24.011], [7.261, 1.464, 22.626], [1.908, 7.216, 19.017], [0.9, 10.211, 22.909], [6.151, 6.713, 22.913], [2.779, 7.927, 15.427], [5.423, 1.276, 20.197], [9.987, 1.468, 22.426], [2.016, 4.964, 22.624], [10.027, 10.215, 24.377], [10.025, 3.216, 24.379], [5.504, 8.72, 18.371], [10.028, 6.713, 24.385], [8.532, 0.71, 19.298], [8.802, 3.531, 20.059], [8.066, 0.573, 17.326], [7.146, 4.92, 20.093], [7.265, 4.965, 22.623], [6.795, 10.181, 16.053], [3.869, 2.909, 17.748], [3.522, 1.247, 20.011], [4.737, 1.463, 22.429], [7.588, 6.713, 24.442], [4.778, 10.214, 24.387], [8.793, 8.997, 17.344], [5.041, 10.052, 16.908], [8.732, 1.464, 24.011], [1.025, 5.243, 18.695], [4.778, 6.711, 24.382], [8.737, 8.462, 24.013], [2.021, 8.463, 22.623], [3.483, 4.961, 24.013], [7.584, 3.215, 24.44], [7.268, 8.462, 22.625], [6.147, 3.214, 22.913], [7.586, 10.212, 24.44], [9.956, 1.732, 20.273], [2.154, 2.364, 15.705], [6.148, 10.212, 22.914], [3.086, 0.383, 17.464], [0.597, 10.488, 20.759], [0.898, 3.214, 22.91], [6.356, 4.769, 18.338], [8.735, 4.964, 24.012], [2.012, 1.462, 22.622], [10.542, 9.368, 16.471], [0.9, 6.714, 22.913], [3.681, 6.538, 19.552], [4.825, 8.139, 20.144], [4.743, 8.469, 22.432], [4.774, 3.213, 24.381], [10.1, 7.038, 12.345], [7.153, 7.498, 15.914], [3.262, 4.053, 20.093], [7.073, 9.456, 11.343], [6.435, 5.588, 14.176], [8.826, 8.646, 20.102], [1.849, 9.581, 15.339], [5.96, 1.123, 18.216], [2.817, 0.902, 13.542], [8.393, 1.372, 10.266], [7.746, 2.494, 16.663], [4.548, 1.258, 15.696], [3.821, 4.787, 13.786], [6.915, 2.687, 13.98], [0.906, 9.038, 18.281], [10.566, 3.231, 16.776]]}, "run_times": ["melt and quench of 2 cells with the learned potential PET-MAD, 64 runs (160 atoms): 2,282 to 7,462 s each on 4 vCPUs (AMD EPYC, Intel Xeon).", "r²SCAN relaxation, 126 runs (160 atoms): 100 to 864 s each on 16 vCPUs (AMD EPYC, Intel Xeon).", "HSE06 single point, 4 runs (160 atoms): 441 to 710 s each on 16 vCPUs (AMD EPYC, Intel Xeon)."]}